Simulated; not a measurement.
{"formula": "ScPd3Au4", "space_group": "Immm", "property": "relaxed structure and formation energy", "method": {"name": "r²SCAN", "program": "dft", "known_error": "On alloys and other crystals with few anions or none in our tests, it missed measured formation enthalpies by 0.05 eV per atom and volumes by 1.5% on average. Its competing phases and elements may have used any of our builds. Put on one zero, their energies agreed within 0.13 meV per atom in nine of ten, but about one magnetic run in fifty ended in another state."}, "notes": ["A learned potential took the relaxation's first steps, and DFT finished it. No distortion of lower symmetry was looked for, except any that an order of spins or orbitals brings, so the crystal may be unstable against one.", "The values with spin–orbit coupling rest on a further run, with no atom moved. All the others leave it out.", "The hull is built from a list of measured and predicted phases of these elements, in the same method. Most of those were relaxed by a learned potential and then loosely by DFT, which in a few left the potential's cell as it was.", "In our tests the cohesive energies of 22 transition metals missed by 0.4 eV per atom on average, and a compound carries its elements' errors in proportion.", "The states at the Fermi level are averaged over about 0.1 eV.", "A label such as Pd1 counts that element's sites, in the structure's order.", "The formation energy is relative to hcp Sc (ferromagnetic in r²SCAN, unlike the real metal; the moments lower that metal by about 40 meV per Sc atom), fcc Pd (ferromagnetic in r²SCAN, unlike the real metal; the moments lower that metal by about 10 meV per Pd atom) and fcc Au.", "Our list of phases has no other structure of this formula, so none was compared."], "values": {"formation_energy_eV_per_atom": -0.484, "energy_above_hull_meV_per_atom": 6, "cohesive_energy_eV_per_atom": 4.24, "band_gap_eV": 0.0, "states_at_fermi_level_per_eV_per_atom": 0.4, "unenhanced_sommerfeld_coefficient_mJ_per_K2_per_mol_of_atoms": 0.94, "density_g_per_cm3": 14.39, "volume_Å3_per_atom": 16.62, "magnetic_order": "none", "formation_energy_with_spin_orbit_eV_per_atom": -0.489, "band_gap_with_spin_orbit_eV": 0.0, "states_at_fermi_level_with_spin_orbit_per_eV_per_atom": 0.42, "dimensions_of_bonding": 3, "is_polar": false, "nearest_neighbours_Å": {"Sc–Pd": 2.81, "Pd–Au": 2.82, "Au–Au": 2.84}, "neighbours": {"Sc": "8 Pd (4 at 2.81 and 4 at 2.84 Å) and 4 Au at 2.86 Å [cuboctahedron]", "Pd1": "4 Au at 2.82 Å, 4 Sc at 2.84 Å and 4 Pd at 2.86 Å [cuboctahedron]", "Pd2": "2 Sc at 2.81 Å, 8 Au (4 at 2.84, 2 at 2.91 and 2 at 2.95 Å) and 2 Pd at 2.86 Å [cuboctahedron]", "Au1": "8 Au (4 at 2.84, 2 at 2.86 and 2 at 2.98 Å) and 4 Pd (2 at 2.91 and 2 at 2.95 Å) [cuboctahedron]", "Au2": "6 Pd (2 at 2.82 and 4 at 2.84 Å), 4 Au (2 at 2.86 and 2 at 2.98 Å) and 2 Sc at 2.86 Å [cuboctahedron]"}, "shortest_distances_of_other_pairs_Å": {"Sc–Sc": 3.94}, "lowest_mixture_of_other_formulas": [{"formula": "ScPd3Au2", "space_group": "Cmmm", "share_of_atoms": 0.485, "formation_energy_eV_per_atom": -0.645, "structure_is_from": "Alexandria"}, {"formula": "ScPd2Au5", "space_group": "Pbam", "share_of_atoms": 0.353, "formation_energy_eV_per_atom": -0.454, "structure_is_by_analogy": true}, {"formula": "Pd3Au8", "space_group": "C2/m", "share_of_atoms": 0.162, "formation_energy_eV_per_atom": -0.099, "structure_is_from": "Alexandria"}], "energy_above_that_mixture_meV_per_atom": 6}, "structure": {"cell": {"a": 3.945, "b": 4.076, "c": 16.541}, "sites": [["Sc", "2a", 0, 0, 0], ["Pd", "2c", 0.5, 0.5, 0], ["Pd", "4j", 0.5, 0, 0.1209], ["Au", "4i", 0, 0, 0.2534], ["Au", "4j", 0.5, 0, 0.3784]], "relaxed_in": "r²SCAN", "before_relaxation": {"source": "a guess, made by putting other elements into another crystal's structure, and relaxing or resizing it with learned potentials", "space_group": "Immm", "cell": {"a": 3.953, "b": 4.111, "c": 16.482}, "sites": [["Sc", "2a", 0, 0, 0], ["Pd", "2c", 0.5, 0.5, 0], ["Pd", "4j", 0.5, 0, 0.1212], ["Au", "4i", 0, 0, 0.2533], ["Au", "4j", 0.5, 0, 0.3788]]}}, "notes_on_the_results": {"notes": ["The relaxed crystal is itself among the listed phases, one built by analogy with a form of Li₄ScPd₃.", "No lower state came from starting with parallel spins."]}, "run_times": {"relaxation_and_ground_state": ["The learned potential PET-MAD, first guess at the structure, which DFT may not use (8 atoms): 11 s on 4 vCPUs (AMD EPYC).", "r²SCAN single point, 5 runs (8 atoms): from 8 s (64 k-points, spin-polarised) to 20 s (675 k-points) on 4 vCPUs (AMD EPYC), summing to 63 s.", "r²SCAN relaxation (8 atoms, 320 k-points, 5 steps): 9 s on 16 vCPUs (AMD EPYC).", "r²SCAN single point with band energies (8 atoms, 320 k-points, bands at 282 k-points): 14 s on 16 vCPUs (AMD EPYC).", "r²SCAN single point with density of states (8 atoms, 144 k-points, 1,152-point k-mesh for the density of states): 20 s on 4 vCPUs (AMD EPYC).", "r²SCAN+SOC single point with density of states (8 atoms, 144 k-points, 1,152-point k-mesh for the density of states): 25 s on 16 vCPUs (AMD EPYC).", "Together these used 19 vCPU-minutes."]}}